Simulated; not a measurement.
{"formula": "Y2Fe2Rh3B4", "space_group": "Fmmm", "property": "Bader charges", "method": {"name": "r²SCAN, with Bader's analysis of the density", "program": "our DFT code", "known_error": "In our tests on over 100 crystals, our DFT code's and VASP's mean charges of an element differed by 0.01 e in the median, and by about 0.3 e at most, in perchlorates, where our DFT code's match a calculation with all the electrons."}, "notes": ["Sites are numbered by element in the order of the structure's list, and are given only where an element's atoms differ by 0.05 e or more.", "A Bader charge is not an oxidation state: in a salt it's usually smaller, and in an alloy it also counts how the atoms share the space.", "Our own script averages the atoms' charges, and gives any maximum of the density on a bond between two like atoms of a non-metal or metalloid to those atoms.", "Electrons between the atoms, as in an electride, count as an atom's unless the density has a maximum there.", "The remaining notes are on the crystal's structure and ground state.", "r²SCAN puts the magnetic metals Cr, Fe and Co too low in energy beside many of their compounds, so one that has been made can seem unstable, most of all where that element is among its competing phases.", "r²SCAN can give a metal moments that are too large, or that the real one lacks, and can choose the wrong order."], "values": {"mean_charges_e": {"Y": 1.74, "Fe": 0.19, "Rh": -0.82, "B": -0.35}, "charges_of_unlike_sites_e": {"Rh1": -0.9, "Rh2": -0.78}, "mean_basin_volumes_Å3": {"Y": 14.8, "Fe": 12.3, "Rh": 17.7, "B": 9.5}}, "structure": {"cell": {"a": 5.299, "b": 9.724, "c": 11.282}, "sites": [["Y", "8i", 0, 0, 0.3563], ["Fe", "8e", 0.25, 0.25, 0], ["Rh", "4a", 0, 0, 0], ["Rh", "8f", 0.25, 0.25, 0.25], ["B", "16m", 0, 0.1635, 0.1262]], "relaxed_in": "r²SCAN", "starting_structure": "a calculated one from the Open Quantum Materials Database"}, "ground_state": {"method": "r²SCAN", "program": "our DFT code", "energy_above_hull_meV_per_atom": 74, "magnetic_order": "antiferromagnetic"}, "run_times": {"this_property": ["Our DFT code, r²SCAN single point with Bader charges (22 atoms, 384 k-points, spin-polarised): 47 s on 16 vCPUs (AMD EPYC)."]}}